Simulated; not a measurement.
{"formula": "BeSnAsP", "space_group": "I2_12_12_1", "property": "infrared spectrum", "method": {"name": "r²SCAN, from the harmonic vibrations at Γ and the Born charges", "program": "dft", "known_error": "In our tests of r²SCAN on 200 measured infrared and Raman lines of 41 crystals, half of the frequencies were within 1.6% and nine in ten within 7%, soft ones worst, but no intensity was compared with a measurement."}, "notes": ["By symmetry, the optical modes are 4A, seen in Raman spectra alone; and 5B1 + 6B2 + 6B3, seen in both Raman and infrared spectra.", "Only a few kinds of bond are examined in naming a mode's motion, so it may also stretch others.", "The lines are at their harmonic, transverse frequencies. Stability away from Γ wasn't calculated. Intensities are areas, averaged over directions and for a mole of the formula as it's written. A relative one has the largest as 100, and is null where symmetry forbids the line. Brackets give the direction of the field that is absorbed. Only the main shares of the kinetic energy are given.", "The values leave out spin–orbit coupling."], "values": {"infrared_active_lines": 17, "strongest_line_cm-1": 542, "its_intensity_km_per_mol": 323, "total_intensity_km_per_mol": 1118, "highest_polar_longitudinal_frequency_cm-1": 560, "lines": [{"frequency_cm-1": 93, "symmetry": "B3 (∥ a)", "relative_intensity": 0, "raman_active": true, "kinetic_energy": "Sn 69%, As 21%"}, {"frequency_cm-1": 95, "symmetry": "B2 (∥ b)", "relative_intensity": 0, "raman_active": true, "kinetic_energy": "Sn 74%"}, {"frequency_cm-1": 123, "symmetry": "A", "relative_intensity": null, "raman_active": true, "kinetic_energy": "Sn 71%, As 23%"}, {"frequency_cm-1": 136, "symmetry": "B1 (∥ c)", "relative_intensity": 11, "raman_active": true, "kinetic_energy": "As 57%, Sn 27%"}, {"frequency_cm-1": 145, "symmetry": "B3 (∥ a)", "relative_intensity": 4, "raman_active": true, "kinetic_energy": "As 78%, Sn 16%"}, {"frequency_cm-1": 199, "symmetry": "B2 (∥ b)", "relative_intensity": 16, "raman_active": true, "kinetic_energy": "P 67%, Be 17%, Sn 16%"}, {"frequency_cm-1": 214, "symmetry": "A", "relative_intensity": null, "raman_active": true, "kinetic_energy": "As 75%, Sn 20%"}, {"frequency_cm-1": 217, "symmetry": "B1 (∥ c)", "relative_intensity": 6, "raman_active": true, "kinetic_energy": "As 78%, Sn 15%"}, {"frequency_cm-1": 235, "symmetry": "B2 (∥ b)", "relative_intensity": 4, "raman_active": true, "kinetic_energy": "As 51%, Sn 45%"}, {"frequency_cm-1": 238, "symmetry": "B3 (∥ a)", "relative_intensity": 10, "raman_active": true, "kinetic_energy": "As 60%, Sn 40%"}, {"frequency_cm-1": 277, "symmetry": "B1 (∥ c)", "relative_intensity": 0, "raman_active": true, "kinetic_energy": "P 66%, As 28%"}, {"frequency_cm-1": 295, "symmetry": "B3 (∥ a)", "relative_intensity": 12, "raman_active": true, "kinetic_energy": "P 65%, Sn 25%"}, {"frequency_cm-1": 320, "symmetry": "A", "relative_intensity": null, "raman_active": true, "kinetic_energy": "P 87%"}, {"frequency_cm-1": 324, "symmetry": "B2 (∥ b)", "relative_intensity": 13, "raman_active": true, "kinetic_energy": "P 85%"}, {"frequency_cm-1": 332, "symmetry": "B1 (∥ c)", "relative_intensity": 13, "raman_active": true, "kinetic_energy": "P 91%"}, {"frequency_cm-1": 457, "symmetry": "B2 (∥ b)", "relative_intensity": 21, "raman_active": true, "kinetic_energy": "Be 97%", "motion": "stretches Be–As"}, {"frequency_cm-1": 460, "symmetry": "B3 (∥ a)", "relative_intensity": 0, "raman_active": true, "kinetic_energy": "Be 94%", "motion": "stretches Be–As"}, {"frequency_cm-1": 511, "symmetry": "B3 (∥ a)", "relative_intensity": 79, "raman_active": true, "kinetic_energy": "Be 87%", "motion": "stretches Be–P"}, {"frequency_cm-1": 523, "symmetry": "B2 (∥ b)", "relative_intensity": 57, "raman_active": true, "kinetic_energy": "Be 80%, P 20%", "motion": "stretches Be–P"}, {"frequency_cm-1": 534, "symmetry": "A", "relative_intensity": null, "raman_active": true, "kinetic_energy": "Be 95%", "motion": "stretches Be–As and Be–P"}, {"frequency_cm-1": 542, "symmetry": "B1 (∥ c)", "relative_intensity": 100, "raman_active": true, "kinetic_energy": "Be 81%, P 15%", "motion": "stretches Be–P and Be–As"}]}, "structure": {"cell": {"a": 5.509, "b": 5.508, "c": 11.087}, "sites": [["Be", "4c", 0, 0.25, 0.1321], ["Sn", "4c", 0, 0.25, 0.6268], ["As", "4b", 0.25, 0.443, 0], ["P", "4a", 0.2026, 0, 0.25]], "relaxed_in": "r²SCAN", "starting_structure": "a calculated one from the Open Quantum Materials Database"}, "ground_state": {"method": "r²SCAN", "program": "dft", "energy_above_hull_meV_per_atom": 8, "magnetic_order": "none"}, "notes_on_the_results": {"notes": ["The Born charges, as means over directions and each element's atoms, are 1.19 for Be, 2.39 for Sn, −1.64 for As and −1.94 for P. A line's dipole needn't follow from the mean Born charges, since their principal values run from −2.08 to −1.40 for As.", "The remaining notes are on the crystal's structure and ground state.", "At its size, the gap in r²SCAN is typically 20 to 40% too narrow, by our tests, and can be under half the real one."]}, "run_times": {"this_property": ["r²SCAN DFPT Γ-point phonons, permittivity and Born charges with their ground state (8 atoms, 128 k-points, 432-point k-mesh for the density and further k-points of its own for the field's response): 3.2 min on 16 vCPUs (AMD EPYC)."]}}